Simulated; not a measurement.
{"property": "formation energy and charge levels of a defect in a 2D semiconductor or insulator", "host": "monolayer GeSe (puckered)", "formula": "GeSe", "defect": "Sb on a site of Se", "symbol": "Sb_Se", "series": ["Atoms on a site of Se, in monolayer GeSe, with what is put in changing", "Monolayers with Sb on the site of an anion, with the host changing"], "method": "Plane-wave PAW DFT in our DFT code, on a free-standing monolayer that repeats only in its plane, with no symmetry and no vibrations. r²SCAN+rVV10 made 81 rough relaxations in a cell of 48 sites at one k-point, from different sites, remade bonds, random moves and net spins, and from the lowest neutral shapes among 120 relaxations in a learned potential. The search had no starts from the learned potential PET-MAD. In 3,051 other cases its starts gave a neutral form over 0.1 eV (4% of a typical gap) below the other first starts' in 1.0%, and such a form of another defect in 2.4%. That test covered only neutral states. r²SCAN+rVV10 relaxed the lowest few at each charge in the main cell of 100 sites at Γ, and HSE06, which has no dispersion here, relaxed the lowest few of those, and each charge's shape at the next. r²SCAN+rVV10 also tried HSE06's lowest. rev-vdW-DF2 relaxed only r²SCAN+rVV10's lowest, or failing that HSE06's. Each of these three functionals has its own lattice, which is held. Forces were brought under 0.025 eV/Å. The charges from −2 to +2 were tried. The screened hybrid is a single point on HSE06's structure. It is r²SCAN with a share of exact exchange that follows the sheet's calculated screening, from 8% at short range to 100% at long range. Spin–orbit coupling is only in the values that name it, which are single points with any moment along the normal. Each listed charge's lowest state in the main cell was tested by our DFT code's search for lower electronic states. A charged cell is corrected to a lone defect by our own form of the dielectric-slab correction (after Komsa and others, Phys. Rev. X 4, 031044), with r²SCAN+rVV10's static polarisabilities and the far atoms' potentials.", "lab_check_and_known_error": "This kind missed its lab check for levels, sites and ionisation energies, and passed it for the type of doping. The levels were measured by tunnelling in Mo and W dichalcogenides on substrates, while these sheets are free, and are themselves uncertain by 0.1 to 0.35 eV. With spin–orbit shifts added, HSE06's one-electron levels missed 21 measured depths by 0.30 eV on average (14% of the gap, against a mark of 10%), mostly by being shallower, and ordered 87% of clearly different pairs rightly. Its charge transition levels missed 12 by 0.29 eV (15%), the screened hybrid's by 0.27 (14%), and both ordered only 55% rightly. HSE06 had the measured type of doping in 24 of 26 cases, and the site, shape or spin in 10 of 14, some of them measured on thicker crystals, and two hosts' ionisation energies missed by 3% on average. Before doubtful measurements were set aside those were 25 of 29, 10 of 15 and, for three hosts, 6%. No formation energy was checked against a measurement. In r²SCAN+rVV10, and mostly in Mo and W dichalcogenides, a cell about twice as large moved formation energies and levels by 0.02 eV on average (under 1% of the mean energy or gap), though a shallow carrier's can move by 0.2. In that functional VASP repeated 49 formation energies to 0.02 eV on average (0.7% of their mean size), and 99 levels to under 0.01 eV (0.3% of the gap). In 59 cases from across this kind, a search with three times the starts found an HSE06 state that was over 0.1 eV lower (4% of a typical gap) at 10 of 195 charges, by up to 0.85 eV, though at none in a Mo or W dichalcogenide.", "definitions": "A defect counts as named while its guests stay near their sites and no other atom leaves its own by most of a bond. Other defects of the same atoms, such as swaps, weren't searched in full. Charge transition levels are thermodynamic, between the lowest shapes and spins found at each charge, and include the weakly screened energy of charging a sheet in vacuum. Of the band gaps, only the screened hybrid's and G₀W₀'s have that energy too, so a level just beyond another method's edge (a negative depth) can be inside a free sheet's gap. The screened hybrid's depths can be a few tenths of an eV too large, as its gap is mostly wider than G₀W₀'s and lacks spin–orbit coupling. A substrate or a dielectric would narrow the gap, and make donors and acceptors shallower. A carrier spreads over the cell if its mean weight on the outer half of the atoms is over 60% of that on all. A charge that is only such a carrier isn't counted, and a method that doesn't hold a charge has no value for its levels. A defect that is positive at mid-gap acts as a donor, and one that is negative as an acceptor, while a neutral one may still be a deep trap. There two charges are given where a level lies within 0.1 eV, and a neutral defect's spread carrier counts as given up. The screening length is 2π times the in-plane polarisability. One-electron levels are Kohn–Sham eigenvalues above that method's valence band, aligned by the far atoms with no charge correction. They're among the ten bands on either side of the last filled one, less those that spread over the cell. Without spin or spin–orbit coupling each holds two electrons. HSE06's solid reservoirs have r²SCAN+rVV10's cells, which are scaled to its own minimum unless they hold layers, chains or molecules. In a limit that is rich in one of the host's elements, the monolayer sets the other's, and no further compound is considered. A method in which the monolayer is unstable against its elements has no such limits. Heights count from the bent sheet, and nearest atoms are in Å from the defect's middle, with z along the normal. Moments are Hirshfeld's. A small v is a vacancy.", "notes": ["Sb_Se(+1) is counted, in r²SCAN+rVV10 and the runs that start from it, with another shape. There: One Sb lies 0.54 Å outwards and 0.20 Å sideways from a site of Se, with 3 Ge at 2.74 (×2) and 2.80 Å. The sheet bends by 0.3 Å across the cell.", "Sb_Se(0) is counted, in r²SCAN+rVV10 and the runs that start from it, with another shape. There: One Sb lies 0.52 Å outwards and 0.22 Å sideways from a site of Se, with 3 Ge at 2.73 (×2) and 2.76 Å.", "At the charge +2, r²SCAN+rVV10 didn't hold a further hole at the defect.", "In r²SCAN+rVV10 the level to the charge -2 lies well inside the conduction band, and isn't listed.", "In HSE06 the charge +1 is stable over less than 0.15 eV, which is within the method's error."], "host_values": {"lattice_constants_Å": {"HSE06": [3.798, 4.605], "r²SCAN+rVV10": [3.765, 4.633], "rev-vdW-DF2": [3.96, 4.285]}, "bonds_in_HSE06_Å": {"Ge–Se": [2.52, 2.57]}, "band_gap_eV": {"HSE06": 1.91, "screened hybrid": 2.65, "r²SCAN+rVV10": 1.61, "rev-vdW-DF2": 1.19, "r²SCAN+rVV10 with spin–orbit coupling": 1.57, "G₀W₀ from r²SCAN, on HSE06's structure": 2.65}, "valence_band_from_the_vacuum_eV": {"HSE06": -5.12, "screened hybrid": -5.51, "r²SCAN+rVV10": -4.99, "rev-vdW-DF2": -4.71, "r²SCAN+rVV10 with spin–orbit coupling": -4.97}, "static_screening_length_in_r²SCAN+rVV10_Å": 46.0, "carriers_trapped_by_the_perfect_sheet": {"about": "In the same cells and methods, the sheet with no defect was searched for a pair of holes or of electrons that traps itself, from joined atoms and broken bonds, and in HSE06 for a single carrier, from a few distortions. A positive depth means that they are lower trapped than in the band, and a negative one that the state is metastable. No barrier to trapping was calculated, and none of this was checked against a measurement.", "states": [{"carriers": "an electron", "structure_in_HSE06": "No bond is made or broken. The largest moment is 0.23 μB, on Ge.", "transition": "(0/-1)", "below_the_conduction_band_eV": {"HSE06": -0.34, "screened hybrid": 0.04}}, {"carriers": "two electrons", "structure_in_HSE06": "Of the host's atoms, these have drawn together: Ge–Ge from 3.94 to 2.61 Å, Ge–Se from 3.45 to 2.61 Å and Ge–Se from 3.45 to 2.74 Å. Of the host's atoms, these have drawn apart: Ge–Se from 2.57 to 3.12 Å, Ge–Se from 2.57 to 3.16 Å and Ge–Se from 2.57 to 3.47 Å. The sheet bends by 0.3 Å across the cell.", "transition": "(0/-2)", "below_the_conduction_band_eV": {"HSE06": -0.17, "screened hybrid": 0.22, "r²SCAN+rVV10": -0.33}}]}, "formation_energy_eV_per_formula_unit": {"HSE06": -0.36, "r²SCAN+rVV10": -0.17, "rev-vdW-DF2": -0.29}}, "formation_energy_when_neutral_eV": {"caution": "Some of these results are doubtful; see the notes after them.", "from solid Sb (R-3m) and solid Se (P3_121)": {"HSE06": 1.73, "r²SCAN+rVV10": 1.67, "rev-vdW-DF2": 1.39}, "on the two limits": "They are lower bounds, since a guest's own compounds with the host's elements may form first, which can raise them by several eV.", "Ge-rich, with Sb from solid Sb (R-3m)": {"HSE06": 1.37, "r²SCAN+rVV10": 1.5, "rev-vdW-DF2": 1.1}, "Se-rich, with Sb from solid Sb (R-3m)": {"HSE06": 1.73, "r²SCAN+rVV10": 1.67, "rev-vdW-DF2": 1.39}, "notes_on_the_results": {"caution": ["In rev-vdW-DF2 a carrier spreads over the cell, unlike in HSE06. At the charge 0, r²SCAN+rVV10 has another shape or spin than HSE06, and rev-vdW-DF2 starts from that."]}}, "charge_with_the_Fermi_level_at_mid_gap": {"HSE06": "-1", "screened hybrid": "-1", "r²SCAN+rVV10": "-1", "rev-vdW-DF2": "-1"}, "charges_stable_within_the_gap": {"HSE06": [1, 0, -1], "screened hybrid": [1, 0, -1]}, "charge_transition_levels": [{"transition": "(+1/0)", "caution": "Some of these results are doubtful; see the notes after them.", "from_the_vacuum_eV": {"HSE06": -4.99, "screened hybrid": -5.11, "r²SCAN+rVV10": -4.95, "r²SCAN+rVV10 with spin–orbit coupling": -4.94}, "above_the_valence_band_eV": {"HSE06": 0.12, "screened hybrid": 0.4, "r²SCAN+rVV10": 0.04, "r²SCAN+rVV10 with spin–orbit coupling": 0.03}, "below_the_conduction_band_eV": {"HSE06": 1.79, "screened hybrid": 2.25, "r²SCAN+rVV10": 1.57, "r²SCAN+rVV10 with spin–orbit coupling": 1.54}, "notes_on_the_results": {"caution": ["The defect overlaps its images, so this value depends on the cell's size. In r²SCAN+rVV10 it moves by -0.18 eV from Γ to the zone's boundary. At the charge +1, r²SCAN+rVV10 has another shape or spin than HSE06, and rev-vdW-DF2 starts from that. At the charge 0, r²SCAN+rVV10 has another shape or spin than HSE06, and rev-vdW-DF2 starts from that."]}}, {"transition": "(0/-1)", "caution": "Some of these results are doubtful; see the notes after them.", "from_the_vacuum_eV": {"HSE06": -4.34, "screened hybrid": -4.36, "r²SCAN+rVV10": -4.31, "rev-vdW-DF2": -4.23, "r²SCAN+rVV10 with spin–orbit coupling": -4.3}, "above_the_valence_band_eV": {"HSE06": 0.78, "screened hybrid": 1.15, "r²SCAN+rVV10": 0.68, "rev-vdW-DF2": 0.48, "r²SCAN+rVV10 with spin–orbit coupling": 0.67}, "below_the_conduction_band_eV": {"HSE06": 1.13, "screened hybrid": 1.5, "r²SCAN+rVV10": 0.93, "rev-vdW-DF2": 0.71, "r²SCAN+rVV10 with spin–orbit coupling": 0.9}, "notes_on_the_results": {"caution": ["In rev-vdW-DF2 a carrier spreads over the cell, unlike in HSE06. At the charge 0, r²SCAN+rVV10 has another shape or spin than HSE06, and rev-vdW-DF2 starts from that."]}}], "agreement_of_the_methods": "HSE06, r²SCAN+rVV10 and rev-vdW-DF2 agree on the sign of the formation energy from the elements, and span 0.34 eV, or 20% of the largest. HSE06, screened hybrid, r²SCAN+rVV10 and rev-vdW-DF2 agree on its charge at mid-gap. From the vacuum, the 3 functionals' (+1/0) levels span 0.16 eV, or 8% of HSE06's gap. From the vacuum, the 4 functionals' (0/-1) levels span 0.13 eV, or 7% of HSE06's gap.", "states": [{"charge": 1, "method": "HSE06", "net_spin_μB": 0, "structure": "One Sb lies 0.26 Å inwards and 0.16 Å sideways from a site of Se, with 3 Ge at 2.72 and 2.75 (×2) Å. The sheet bends by 0.4 Å across the cell.", "Bader_charges_e": ["Sb -0.08"], "one_electron_levels_in_the_gap_eV": {"HSE06": ["0.68: empty, 38% on Ge, 37% on Se, 25% on Sb"], "r²SCAN+rVV10 with spin–orbit coupling": ["0.39 (×2): empty"]}, "charge_correction_eV": 0.57, "nearest_atoms": ["Sb 0.00 0.00 0.65", "Ge -2.02 1.71 1.38", "Ge 2.02 1.71 1.38", "Ge 0.00 -0.55 -2.01", "Ge 1.80 -2.56 0.66", "Ge -1.80 -2.56 0.66", "Se -1.86 2.48 -1.02", "Se 1.86 2.48 -1.02", "Se 1.95 -2.17 -1.78", "Se -1.95 -2.17 -1.78", "Se 3.83 -0.01 0.93", "Se -3.83 -0.01 0.93"], "next_states_found": [{"higher_by_eV": {"HSE06": 0.0}, "net_spin_μB": 0, "structure": "One Sb lies 0.56 Å outwards and 0.18 Å sideways from a site of Se, with 3 Ge at 2.75 (×2) and 2.81 Å. The sheet bends by 0.2 Å across the cell."}, {"higher_by_eV": {"HSE06": 0.29}, "net_spin_μB": 2, "structure": "One Sb lies 0.59 Å outwards and 0.27 Å sideways from a site of Se, with 3 Ge at 2.78, 2.82 and 2.85 Å. The sheet bends by 0.3 Å across the cell."}]}, {"charge": 0, "method": "HSE06", "net_spin_μB": 1, "structure": "One Sb lies 0.16 Å sideways from a site of Se, with 3 Ge at 2.71 and 2.74 (×2) Å. The sheet bends by 0.2 Å across the cell.", "largest_moments_μB": ["Sb 0.39", "Ge 0.08", "Ge 0.06", "Ge 0.06"], "Bader_charges_e": ["Sb -0.21"], "one_electron_levels_in_the_gap_eV": {"HSE06": ["0.21: up, filled, 49% on Se, 36% on Ge, 15% on Sb", "0.81: down, empty, 39% on Ge, 31% on Sb, 30% on Se"], "r²SCAN+rVV10 with spin–orbit coupling": ["0.25: filled", "0.45: empty"]}, "nearest_atoms": ["Sb 0.00 0.00 1.10", "Ge 2.05 1.77 1.49", "Ge -2.05 1.77 1.49", "Ge 0.00 -0.55 -1.55", "Ge 1.86 -2.63 1.02", "Ge -1.86 -2.63 1.02", "Se 1.90 2.45 -0.94", "Se -1.90 2.45 -0.94", "Se 3.87 0.02 1.13", "Se -3.87 0.02 1.13", "Se 1.94 -2.20 -1.44", "Se -1.94 -2.20 -1.44"], "next_states_found": [{"higher_by_eV": {"HSE06": 0.02}, "net_spin_μB": 1, "structure": "One Sb lies 0.53 Å outwards and 0.21 Å sideways from a site of Se, with 3 Ge at 2.75 (×2) and 2.77 Å."}]}, {"charge": -1, "method": "HSE06", "net_spin_μB": 0, "structure": "One Sb lies 0.49 Å outwards and 0.26 Å sideways from a site of Se, with 3 Ge at 2.72 and 2.74 (×2) Å.", "Bader_charges_e": ["Sb -0.35"], "one_electron_levels_in_the_gap_eV": {"HSE06": ["0.34: filled, 44% on Se, 43% on Ge, 14% on Sb"], "r²SCAN+rVV10 with spin–orbit coupling": ["0.01 (×2): filled", "0.10 (×2): filled", "0.33 (×2): filled"]}, "charge_correction_eV": 0.59, "nearest_atoms": ["Sb 0.00 0.00 1.76", "Ge 0.00 -0.30 -0.95", "Ge 1.99 1.87 1.50", "Ge -1.98 1.87 1.50", "Ge -1.88 -2.51 1.23", "Ge 1.88 -2.51 1.23", "Se 1.90 2.46 -0.99", "Se -1.90 2.46 -0.99", "Se 1.93 -2.05 -1.22", "Se -1.93 -2.05 -1.22", "Se 3.88 0.14 1.25", "Se -3.88 0.15 1.25"]}], "lowest_neutral_shapes_of_the_search": [{"method": "r²SCAN+rVV10, roughly, in the small cell", "above_the_lowest_eV": 0.0, "net_spin_μB": 1, "structure": "One Sb lies 0.05 Å outwards and 0.13 Å sideways from a site of Se, with 3 Ge at 2.71 and 2.73 (×2) Å."}, {"method": "r²SCAN+rVV10, roughly, in the small cell", "above_the_lowest_eV": 0.01, "net_spin_μB": 1, "structure": "One Sb lies 0.53 Å outwards and 0.21 Å sideways from a site of Se, with 3 Ge at 2.73 (×2) and 2.79 Å."}, {"method": "r²SCAN+rVV10, roughly, in the small cell", "above_the_lowest_eV": 0.69, "net_spin_μB": 1, "structure": "One Ge lies 0.86 Å inwards and 1.37 Å sideways from a site of Se, with 2 Se at 2.49 Å, 1 Sb at 2.58 Å and 1 Ge at 2.59 Å. From it, that site's other neighbours are 1 Ge at 3.90 Å. One Sb lies 1.20 Å outwards and 0.12 Å sideways from a site of Se, with 2 Ge at 2.58 and 2.72 Å. A site of Ge is empty, and around it Se–Se is 3.77 Å, against 3.78 Å in the perfect sheet. Those two sites are 2.56 Å apart. The sheet bends by 0.3 Å across the cell."}], "run_times": ["r²SCAN+rVV10 single point in our DFT code (48 atoms): 20 s on 4 vCPUs (AMD EPYC).", "r²SCAN+rVV10 rough relaxations of the search, up to eight in turn, in our DFT code, 18 runs (48 atoms): 143 to 1,866 s each on 4 vCPUs (AMD EPYC 9755).", "relaxations with a learned potential, and not DFT (48 atoms): 3 s on one shared H100.", "r²SCAN+rVV10 single point in our DFT code, 5 runs (100 atoms): 39 to 170 s each on 16 vCPUs (AMD EPYC, AMD EPYC 9755).", "r²SCAN+rVV10 relaxation in our DFT code, 13 runs (100 atoms): 144 to 992 s each on 16 vCPUs (AMD EPYC 9755, Intel Xeon 6975P-C).", "HSE06 single point in our DFT code (100 atoms): 10 s on one H200.", "HSE06 relaxation in our DFT code, 9 runs (100 atoms): 13 to 26 s each on one H100.", "HSE06 search for a lower electronic state in our DFT code, 5 runs (100 atoms): 30 to 40 s each on one H100.", "r²SCAN+rVV10 search for a lower electronic state in our DFT code, 5 runs (100 atoms): 256 to 652 s each on 16 vCPUs (AMD EPYC 9755).", "screened hybrid single point in our DFT code (100 atoms): 30 s on one H200.", "screened hybrid single point with a search for a lower electronic state in our DFT code, 3 runs (100 atoms): 47 to 98 s each on one H100.", "rev-vdW-DF2 single point in our DFT code (100 atoms): 35 s on 16 vCPUs (AMD EPYC).", "rev-vdW-DF2 relaxation with a search for a lower electronic state in our DFT code, 3 runs (100 atoms): 151 to 333 s each on 16 vCPUs (AMD EPYC 9755).", "r²SCAN+rVV10 spin–orbit single point in our DFT code (100 atoms): 13 s on one H200.", "r²SCAN+rVV10 spin–orbit single point with a search for a lower electronic state in our DFT code, 3 runs (100 atoms): 13 to 33 s each on one H100."]}